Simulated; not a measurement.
{"material": "amorphous Sn₆₀Ga₃₁W₉ oxide", "nominal_atomic_percent": {"Ga": 10.56, "O": 65.93, "Sn": 20.44, "W": 3.07}, "how_its_cells_were_made": "The learned potential PET-MAD-S 1.6 cooled 6 melts of about 98 atoms (starting temperature 3200 to 4000 K) at 71 to 88 K/ps, with its pressure corrected to DFT's, to 45% of their starting temperature, and then to 300 K in a few ps. VASP, in r²SCAN+rVV10 without spin, then relaxed each glass's atoms and volume at 0 K. Springs kept the hot anions from pairing. So fast a quench leaves more disorder than a real glass has, and the composition may really crystallise or unmix.", "cell": "Number 1 of 6. One cell's values scatter about the glass's.", "atoms_in_the_cell": {"Ga": 10, "O": 64, "Sn": 20, "W": 3}, "structure": {"method": "A learned potential's quench, last relaxed in r²SCAN+rVV10 by our DFT code.", "cubic_cell_side_angstrom": 10.713, "positions_angstrom": {"Ga": [[2.34, 2.37, 10.47], [5.3, 7.59, 5.67], [4.19, 5.42, 9.36], [10.35, 2.05, 6.98], [7.4, 5.11, 8.27], [8.4, 4.83, 5.37], [7.01, 2.16, 6.41], [4.82, 3.66, 1.18], [2.04, 7.35, 10.02], [2.22, 8.07, 6.89]], "O": [[10.35, 10.18, 2.56], [2.69, 2.76, 4.22], [8.66, 6.73, 5.13], [5.11, 1.16, 10.39], [5.44, 5.92, 4.9], [8.31, 5.2, 9.87], [1.07, 1.93, 2.35], [2.38, 7.99, 3.35], [2.99, 0.1, 4.41], [4.92, 9.86, 8.68], [2.44, 5.51, 8.59], [9.04, 2.3, 0.59], [9.24, 8.09, 0.69], [4.06, 3.91, 10.25], [3.99, 7.22, 9.87], [0.16, 7.02, 2.68], [0.6, 1.65, 5.38], [9.76, 8.73, 8.34], [5.53, 9.41, 1.33], [7.63, 4.84, 3.61], [3.49, 2.32, 1.25], [0.7, 0.57, 7.7], [6.4, 2.7, 1.68], [9.39, 4.97, 1.56], [4.34, 4.54, 2.88], [9.67, 0.07, 10.22], [4.46, 7.03, 2.44], [5.68, 2.05, 7.75], [0.95, 3.5, 10.42], [3.56, 4.07, 6.81], [9.46, 1.9, 3.24], [9.59, 2.33, 8.61], [6.21, 5.11, 1.04], [7.6, 10.47, 2.65], [5.06, 9.06, 4.53], [0.67, 3.78, 7.0], [1.12, 6.58, 6.62], [1.12, 8.75, 0.2], [7.38, 0.04, 0.06], [6.86, 0.44, 5.46], [7.21, 2.78, 9.74], [4.02, 7.62, 6.99], [10.07, 4.6, 4.58], [4.88, 0.69, 3.0], [1.28, 0.78, 10.71], [7.71, 0.5, 8.09], [8.8, 1.96, 5.89], [7.45, 7.35, 2.56], [1.39, 9.18, 5.79], [9.25, 9.55, 5.3], [2.23, 6.23, 0.92], [2.64, 5.4, 4.94], [2.68, 10.11, 1.92], [5.51, 2.53, 5.12], [2.99, 1.64, 8.87], [8.59, 6.49, 7.75], [7.49, 4.06, 6.75], [1.26, 4.54, 2.61], [3.83, 0.46, 6.75], [5.71, 5.84, 8.38], [7.08, 7.97, 9.89], [1.94, 8.68, 8.61], [6.62, 8.2, 6.86], [0.26, 6.38, 9.91]], "Sn": [[9.14, 6.28, 3.16], [8.63, 0.42, 4.32], [2.62, 6.01, 2.94], [4.18, 3.99, 4.9], [9.13, 7.18, 9.62], [0.6, 10.05, 9.33], [7.84, 3.92, 0.68], [4.95, 0.43, 5.04], [7.48, 8.87, 1.06], [6.03, 5.9, 2.91], [2.88, 1.27, 2.78], [0.94, 8.8, 2.16], [0.55, 5.07, 0.73], [0.44, 3.07, 3.88], [5.48, 7.94, 8.65], [8.7, 8.2, 6.6], [4.13, 8.98, 2.73], [6.17, 0.74, 1.47], [1.9, 0.3, 6.09], [10.36, 1.03, 1.31]], "W": [[8.34, 1.33, 9.49], [4.64, 0.94, 8.69], [1.95, 5.0, 6.91]]}}, "density": {"method": "The volume that VASP's r²SCAN+rVV10 gave after the learned potential's quench.", "known_error": "It was 4% from the measured density (root mean square) in 45 oxide glasses and dense films.", "g_per_cm3": 6.28}, "thermal_conductivity": {"method": "Calculated by the harmonic theory of Allen and Feldman, in r²SCAN+rVV10 without spin, by our plane-wave PAW DFT code. That relaxed the cell's atoms again at its volume, to 0.003 eV/Å, and found its force constants by perturbation theory, at 500 eV and Γ. They were interpolated to 4×4×4 wavevectors, with the long-ranged forces of the Born charges. A mode's diffusivity sums its couplings to the others by the heat flux, and we gave that sum's delta function a Gaussian's standard deviation of 1.1 meV, which is four spacings of the lower half of the modes. The modes have Bose–Einstein statistics, and the structure is frozen at every temperature. Anharmonicity, the long free paths of sound waves, any electrons' heat and a film's interfaces are left out.", "known_error": "It usually reads low, and it failed its check on films. For about 55 bulk oxide glasses at room temperature, it gave a median 0.8 of the measured value, and 0.65 to 1.1 for eight in ten. About a quarter of those were measured as diffusivities, which we multiplied by our own heat capacities. For 19 oxide and nitride films the median was 0.8 too, but that range was 0.5 to 1.6, and it predicted the changes between one laboratory's films no better than assuming none. In–Zn and In–Ga–Zn oxides read 0.45 to 0.75, and no oxide of Hf or Zr could be checked. Other temperatures are nearly unchecked, and the cold values can be much lower still, as Si₃N₄'s was at 100 K.", "at_300_k_w_per_m_k": 0.777, "along_x_y_and_z_at_300_k_w_per_m_k": [0.781, 0.782, 0.767], "by_temperature_w_per_m_k": {"100 K": 0.42, "150 K": 0.559, "200 K": 0.656, "250 K": 0.726, "300 K": 0.777, "400 K": 0.84, "500 K": 0.876, "600 K": 0.898}}, "dielectric_response": {"method": "Perturbation theory in r²SCAN+rVV10 by our DFT code, on a shifted 2×2×2 mesh, with the ions' part from the harmonic modes at Γ. One soft mode can dominate that part in a cell.", "known_error": "These weren't themselves checked against measurements. In 356 oxide cells both constants were a median 2% above those of a method in VASP, whose static constant erred by about 25% against measured oxides. That one was 1.6 to 1.8 times too high for five of nine films with much La or Zr, and only 0.4 to 0.6 of the four highest measured constants, those of Nb₂O₅, SrTa₂O₆, LaLuO₃ and a bismuth borate.", "electronic_dielectric_constant": 4.07, "static_dielectric_constant": 16.3, "mean_born_charges_e": {"Ga": 3.15, "O": -2.04, "Sn": 4.14, "W": 5.33}}, "run_times": ["r²SCAN+rVV10 relaxation, perturbation theory with a field and Allen–Feldman sums in our DFT code (97 atoms): 566 s on 16 vCPUs (AMD EPYC)."]}